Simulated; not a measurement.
{"formula": "EuBi2", "space_group": "I4_1/amd", "property": "electric field gradients and quadrupole couplings", "method": {"name": "r²SCAN+rVV10", "program": "dft", "known_error": "In our tests on 74 crystals, none a known magnet or with a U, 83 quadrupole couplings lay typically 10% from the measured ones, but small ones can be far off, and in four salts with nearly degenerate d orbitals Fe's Mössbauer splittings were mostly 1.6 to 3 times too large."}, "notes": ["The gradients are for atoms at rest. Vzz is the tensor's principal value of largest size. A coupling is the size of eQVzz/h, for the isotope's tabulated quadrupole moment Q (Stone, IAEA, INDC(NDS)-0833, 2021, and for Bi arXiv:2503.19488). A site's number counts its element's sites in the structure's order. The gradients are calculated with harder PAW data than usual, which can change the gradients at elements other than Bi by about a tenth.", "Spin–orbit coupling is left out, which can move the gradients at and beside Eu and Bi. In our tests it moved some heavy elements' by next to nothing, and Bi's in Bi₂Se₃ by over half.", "We haven't compared a gradient at Eu with measurement, so the known error doesn't cover it.", "The gradients are those of the magnetic state, whose order, uneven filling of the orbitals or slight distortion can give a site a gradient or an asymmetry that the structure's symmetry forbids. Where it makes a site's atoms differ, the largest is given. An NQR line leaves out the hyperfine field of that order, which would split it.", "The remaining notes are on the crystal's structure and ground state.", "A real form can lie above another if it is made at high pressure or temperature. DFT can also misrank two forms, as r²SCAN puts rutile above anatase, and hcp Co above bcc.", "r²SCAN puts Eu's filled 4f levels too high, which narrows the gap of a compound of divalent Eu or closes it, and its volume can be 5% too small."], "caution": "Some of these results are doubtful; see the notes after them.", "structure": {"origin_choice": 2, "cell": {"a": 4.675, "c": 34.303}, "sites": [["Eu", "8e", 0, 0.25, 0.3016], ["Bi", "8e", 0, 0.25, 0.1229], ["Bi", "8e", 0, 0.25, 0.7817]], "relaxed_in": "r²SCAN+rVV10", "starting_structure": "a calculated one from the Materials Project"}, "values": {"sites": {"Eu": {"Vzz_1e21_V_per_m2": -1.32, "asymmetry": 0.94, "isotope": "151Eu", "quadrupole_coupling_size_MHz": 28.7, "highest_NQR_line_MHz": 7.68}, "Bi1": {"Vzz_1e21_V_per_m2": -70.8, "asymmetry": 0.69, "Vzz_axis": "along c", "isotope": "209Bi", "quadrupole_coupling_size_MHz": 722, "highest_NQR_line_MHz": 116}, "Bi2": {"Vzz_1e21_V_per_m2": -78.5, "asymmetry": 0.6, "Vzz_axis": "at right angles to c", "isotope": "209Bi", "quadrupole_coupling_size_MHz": 801, "highest_NQR_line_MHz": 129}}}, "ground_state": {"method": "r²SCAN+rVV10", "program": "dft", "energy_above_hull_meV_per_atom": 9, "magnetic_order": "antiferromagnetic"}, "notes_on_the_results": {"notes": ["By Löwdin's projections, Bi1's p orbital along the axis of Vzz holds 1.29 electrons, and the two across it 0.99 each on average; Bi2's p orbital along the axis of Vzz holds 1.32 electrons, and the two across it 0.98 each on average. These counts move charge from anions to cations, so they compare only between sites with like neighbours, and to about 0.03 electron. In our tests such counts followed large changes of a gradient, but not always those of about 10%.", "At Eu, a coarser mesh of k-points may change the gradient by up to a quarter, or by 0.04 × 10²¹ V/m² where it is small.", "Where the asymmetry is near 1, Vzz's sign and axis say little.", "The remaining notes are on the crystal's structure and ground state.", "The crystal lies 9 meV per atom above another structure of this formula, one from the Materials Project in space group Cmcm.", "r²SCAN+rVV10 can choose the wrong magnetic order in a metal."]}, "run_times": {"this_property": ["r²SCAN+rVV10 single point with electric field gradients, 2 runs (12 atoms, spin-polarised, 800 eV cutoff): 4.7 min (256 k-points) and 8.4 min (512 k-points) on 16 vCPUs (AMD EPYC).", "r²SCAN+rVV10 single point (12 atoms, 256 k-points, spin-polarised): 1.8 min on 16 vCPUs (AMD EPYC).", "Together these used 4.0 vCPU-hours."]}}